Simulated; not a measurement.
{"formula": "C6H4Au2Cl6N2S2", "space_group": "C2/c", "property": "Bader charges", "method": {"name": "r²SCAN+rVV10, with Bader's analysis of the density", "program": "our DFT code", "known_error": "In our tests on over 100 crystals, our DFT code's and VASP's mean charges of an element differed by 0.01 e in the median, and by about 0.3 e at most, in perchlorates, where our DFT code's match a calculation with all the electrons."}, "notes": ["Sites are numbered by element in the order of the structure's list, and are given only where an element's atoms differ by 0.05 e or more.", "A Bader charge is not an oxidation state: in a salt it's usually smaller, and in an alloy it also counts how the atoms share the space.", "Our own script averages the atoms' charges, and gives any maximum of the density on a bond between two like atoms of a non-metal or metalloid to those atoms.", "The values leave out spin–orbit coupling."], "caution": "The crystal's structure or ground state is in some doubt; see the notes after the results.", "structure": {"cell": {"a": 9.18, "b": 16.217, "c": 10.536, "beta": 94.53}, "sites": [["Au", "4c", 0.25, 0.25, 0], ["Au", "4e", 0, 0.2428, 0.25], ["C", "8f", 0.0737, 0.0702, 0.2788], ["C", "8f", 0.1654, 0.0078, 0.3186], ["C", "8f", 0.2292, 0.3553, 0.648], ["N", "8f", 0.136, 0.1473, 0.2999], ["H", "8f", 0.1448, 0.0577, 0.8172], ["H", "8f", 0.1626, 0.3014, 0.6252], ["S", "8f", 0.1713, 0.4531, 0.62], ["Cl", "8f", 0.0314, 0.1882, 0.9336], ["Cl", "8f", 0.1501, 0.3768, 0.9508], ["Cl", "8f", 0.1661, 0.3407, 0.3154]], "relaxed_in": "r²SCAN+rVV10", "starting_structure": "a measured one from the Crystallography Open Database"}, "values": {"mean_charges_e": {"Au": 0.89, "C": 0.21, "N": -1.23, "H": 0.2, "S": 0.53, "Cl": -0.41}, "charges_of_unlike_sites_e": {"Au1": 0.82, "Au2": 0.97, "C1": 0.45, "C2": -0.2, "C3": 0.37}, "mean_basin_volumes_Å3": {"Au": 19.2, "C": 10.8, "N": 11.2, "H": 5.2, "S": 24.3, "Cl": 30.5}}, "ground_state": {"method": "r²SCAN+rVV10", "program": "our DFT code", "energy_above_hull_meV_per_atom": 163, "magnetic_order": "none"}, "notes_on_the_results": {"notes": ["The basins leave out 3% of the cell, where the density is under 0.001 electrons per bohr³.", "The remaining notes are on the crystal's structure and ground state.", "In our tests on crystals of molecules, so narrow a gap in r²SCAN+rVV10 was typically 25 to 40% narrower than HSE06's."]}, "run_times": {"this_property": ["Our DFT code, r²SCAN+rVV10 single point with Bader charges (44 atoms, 60 k-points): 26 s on 16 vCPUs (AMD EPYC)."]}}